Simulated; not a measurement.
{"material": "amorphous Si₇₈N₁₆C₆ at 2.216 g/cm³", "family": "covalent amorphous films", "design": {"base": "Si", "second": "C", "second_percent": 6, "third": "N", "third_percent": 16, "fourth": null, "fourth_percent": 0, "packing": 89}, "nominal_atomic_percent": {"C": 6.0, "N": 16.0, "Si": 78.0}, "method": "One cell of this glass, which learned potentials quenched from the melt and DFT then relaxed. One cell's values scatter about the glass's. Springs hindered gas molecules from forming while it was hot, and where there is Si they also hinder any O from bonding to C or H. The density is an input. So fast a quench leaves far more dangling bonds than a real film has, and the composition may really crystallise or unmix. VASP then calculated the cells in r²SCAN+rVV10 at one k-point, without spin. A cell counts as relaxed if no force is over 0.15 eV/Å. A learned potential proposes how the ions follow a strain or a field, and directions in which it slides are pinned. That can leave one cell's modulus a fifth too high. The moduli are Voigt's averages, an upper bound. Neighbours are counted within 0.4 Å of the sum of their covalent radii but not across four-membered rings, and their means are over the atoms other than hydrogen. The mean bond length averages each kind of bond's median, and leaves out bonds to hydrogen. The formation energy is from the elements' crystals and molecules, whose runs had their own cutoff and k-meshes, with no correction. The electrons' responses are plain r²SCAN's. The spectrum is of independent electrons on a finer mesh, with the empty bands raised by HSE06's shift. The index is at 633 nm, from ε∞ in a finite field, with that spectrum's dispersion. A defect's absorption can pull a cell's index below √ε∞.", "check_against_measurements": {"summary": "Against measurements on deposited films, at their measured densities, this method's mean error, and its root-mean-square error in a change, were: Young's modulus 15% high and 31% (9 cases, and 4 with no value); index 31% high and 76% (10 cases, and 7 with no value); dielectric constant κ 4% low and 23% (13 cases, and 1 with no value). Over amorphous materials of all sorts, they were 1% high and 2% for 50 bond lengths, and 1% high and 13% for 53 coordination numbers. The index did no better than predicting no change. No formation energy or thermal conductivity was compared.", "properties": {"Young's modulus": {"bar": "missed, with an error in a change of 31%, against a bar of 22% and 143% for predicting no change", "least_change_taken_as_resolved": "37%"}, "dielectric constant κ": {"bar": "missed, with an error in a change of 23%, against a bar of 15% and 40% for predicting no change", "least_change_taken_as_resolved": "27%"}, "mean bond length": {"bar": "missed, with an error in a change of 2.7% among films, against a bar of 2% and 22% for predicting no change", "least_change_taken_as_resolved": "4%"}, "mean coordination number": {"bar": "missed, with an error in a change of 13% (15% among films), against a bar of 10% and 69% for predicting no change", "least_change_taken_as_resolved": "17%"}}, "failed": {"refractive index": "an error in a change of 76%, against a bar of 3.5% and 18% for predicting no change"}}, "atoms_in_the_cell": {"C": 6, "N": 16, "Si": 78}, "density_g_per_cm3": 2.216, "youngs_modulus_gpa": 123.899, "mean_coordination": 3.78, "mean_bond_length_angstrom": 2.19, "formation_energy_ev_per_atom": -0.013, "pressure_gpa": -5.71, "bulk_modulus_gpa": 66.094, "shear_modulus_gpa": 52.165, "electronic_dielectric_constant": 11.565, "hse06_gap_between_levels_at_gamma_ev": 0.665, "failures": [], "structure_from_the_learned_potential": {"cubic_cell_side_angstrom": 12.306, "positions_angstrom": {"C": [[5.006, 3.798, 7.741], [11.471, 0.86, 5.763], [7.36, 12.041, 6.664], [4.918, 0.808, 7.945], [7.621, 2.29, 8.667], [3.638, 1.591, 0.747]], "N": [[12.183, 1.736, 8.468], [7.691, 4.023, 6.247], [8.983, 4.891, 8.782], [9.793, 0.335, 8.304], [8.061, 9.477, 8.172], [6.709, 9.349, 5.716], [4.542, 11.955, 10.574], [5.365, 5.115, 5.141], [10.217, 3.036, 7.199], [6.203, 0.613, 0.236], [5.711, 2.093, 5.43], [4.816, 11.515, 5.404], [5.23, 2.4, 10.468], [4.651, 8.513, 1.693], [7.241, 11.809, 9.415], [5.339, 10.207, 8.287]], "Si": [[10.86, 1.421, 7.415], [3.365, 12.159, 1.579], [1.2, 0.65, 8.883], [8.664, 7.924, 7.627], [9.963, 4.319, 10.186], [6.15, 3.945, 10.968], [10.759, 11.743, 1.348], [4.523, 6.922, 10.05], [2.705, 6.649, 11.744], [10.869, 9.426, 0.919], [4.828, 8.245, 3.445], [4.04, 10.353, 11.135], [12.211, 11.098, 3.153], [10.081, 7.48, 3.814], [0.434, 7.303, 11.004], [10.663, 6.135, 11.778], [6.261, 1.779, 3.76], [5.735, 10.221, 4.542], [11.556, 12.119, 11.471], [8.061, 0.524, 8.251], [3.066, 1.074, 7.396], [7.066, 11.84, 3.293], [1.953, 8.929, 8.249], [6.821, 10.214, 7.22], [2.815, 7.454, 4.529], [2.272, 10.397, 0.287], [9.401, 6.402, 1.803], [10.464, 5.884, 5.494], [0.777, 1.629, 11.105], [9.28, 7.957, 0.085], [1.918, 2.5, 0.712], [7.752, 6.147, 8.916], [10.95, 11.525, 5.131], [8.882, 0.681, 2.026], [1.488, 7.182, 2.555], [0.22, 9.81, 11.606], [7.6, 5.165, 2.685], [8.151, 2.774, 10.536], [3.58, 5.113, 5.109], [2.981, 8.317, 1.097], [12.098, 2.282, 4.912], [7.588, 1.693, 0.337], [6.272, 6.394, 4.231], [5.642, 2.336, 8.751], [4.18, 9.12, 9.142], [10.416, 11.445, 9.483], [6.487, 3.742, 1.059], [8.675, 4.266, 4.766], [3.046, 11.616, 5.583], [11.926, 8.684, 2.868], [11.554, 4.018, 6.423], [1.966, 9.382, 5.939], [5.468, 11.747, 9.12], [8.664, 1.96, 4.01], [5.573, 5.178, 8.92], [8.218, 10.35, 9.703], [3.154, 3.664, 7.118], [5.725, 11.683, 1.386], [1.014, 4.633, 8.067], [12.123, 3.156, 9.558], [0.256, 10.687, 8.556], [3.046, 3.937, 3.118], [5.696, 0.525, 6.259], [5.563, 9.539, 0.535], [0.546, 6.988, 8.62], [10.978, 7.63, 7.18], [2.112, 5.019, 1.199], [7.392, 8.904, 11.484], [11.926, 9.767, 6.414], [4.704, 2.617, 2.063], [8.625, 3.579, 7.671], [4.827, 1.105, 11.558], [7.778, 7.931, 5.399], [8.565, 12.164, 5.178], [1.368, 2.202, 3.128], [5.977, 3.754, 6.101], [6.742, 6.769, 10.961], [2.006, 12.268, 3.518]]}}, "structure_relaxed_by_dft": {"cubic_cell_side_angstrom": 12.306, "positions_angstrom": {"C": [[4.996, 3.808, 7.728], [11.386, 0.844, 5.741], [7.366, 12.052, 6.671], [4.911, 0.819, 7.944], [7.611, 2.311, 8.683], [3.603, 1.594, 0.742]], "N": [[12.19, 1.738, 8.428], [7.695, 4.019, 6.249], [8.997, 4.913, 8.785], [9.777, 0.346, 8.327], [8.06, 9.486, 8.191], [6.739, 9.362, 5.728], [4.522, 11.974, 10.576], [5.392, 5.119, 5.114], [10.203, 3.04, 7.208], [6.174, 0.629, 0.241], [5.713, 2.093, 5.426], [4.842, 11.514, 5.389], [5.226, 2.422, 10.466], [4.683, 8.514, 1.686], [7.222, 11.819, 9.421], [5.341, 10.22, 8.29]], "Si": [[10.839, 1.419, 7.422], [3.317, 12.154, 1.575], [1.189, 0.632, 8.849], [8.641, 7.919, 7.664], [9.978, 4.31, 10.174], [6.146, 3.998, 10.978], [10.778, 11.711, 1.363], [4.568, 6.948, 10.047], [2.729, 6.678, 11.699], [10.912, 9.392, 0.96], [4.873, 8.245, 3.427], [4.062, 10.358, 11.152], [12.206, 11.084, 3.165], [10.087, 7.474, 3.808], [0.419, 7.292, 11.001], [10.621, 6.149, 11.797], [6.252, 1.775, 3.761], [5.757, 10.215, 4.552], [11.573, 12.059, 11.458], [8.047, 0.546, 8.269], [3.07, 1.083, 7.391], [7.073, 11.856, 3.281], [1.959, 8.924, 8.269], [6.835, 10.233, 7.236], [2.838, 7.454, 4.517], [2.278, 10.376, 0.287], [9.43, 6.39, 1.781], [10.512, 5.896, 5.49], [0.763, 1.583, 11.084], [9.268, 7.995, 0.132], [1.875, 2.502, 0.685], [7.741, 6.159, 8.944], [10.918, 11.474, 5.127], [8.893, 0.649, 2.025], [1.512, 7.184, 2.531], [0.226, 9.78, 11.632], [7.622, 5.143, 2.679], [8.139, 2.814, 10.545], [3.609, 5.116, 5.084], [3.014, 8.306, 1.082], [12.018, 2.262, 4.861], [7.577, 1.697, 0.337], [6.311, 6.399, 4.215], [5.641, 2.353, 8.749], [4.194, 9.127, 9.144], [10.397, 11.434, 9.485], [6.468, 3.738, 1.055], [8.674, 4.295, 4.78], [3.065, 11.618, 5.575], [11.951, 8.67, 2.9], [11.558, 3.999, 6.426], [1.978, 9.361, 5.939], [5.453, 11.768, 9.122], [8.681, 1.974, 4.007], [5.56, 5.208, 8.89], [8.192, 10.357, 9.725], [3.153, 3.663, 7.096], [5.693, 11.694, 1.381], [1.024, 4.614, 8.077], [12.112, 3.141, 9.55], [0.237, 10.678, 8.541], [3.04, 3.926, 3.109], [5.707, 0.533, 6.27], [5.61, 9.55, 0.538], [0.551, 6.977, 8.622], [10.952, 7.618, 7.226], [2.138, 5.027, 1.149], [7.41, 8.892, 11.483], [11.928, 9.744, 6.408], [4.698, 2.61, 2.085], [8.615, 3.59, 7.688], [4.806, 1.132, 11.545], [7.793, 7.924, 5.415], [8.556, 12.181, 5.187], [1.331, 2.21, 3.094], [5.975, 3.76, 6.099], [6.756, 6.712, 11.028], [1.995, 12.279, 3.53]]}}, "run_times": ["melt and quenches on learned NEPs in LAMMPS, and an anneal on PET-MAD-S 1.6, 6 runs (100 atoms): 2,193 to 2,656 s each on 4 vCPUs (Intel Xeon).", "r²SCAN+rVV10 relaxation in VASP, 6 runs (100 atoms): 493 to 890 s each on 16 vCPUs (AMD EPYC, Intel Xeon).", "r²SCAN response to a field in VASP, with no result, 3 runs: 57 to 80 s each on 16 vCPUs (AMD EPYC, Intel Xeon).", "r²SCAN+rVV10 elastic constants in VASP, 6 runs (100 atoms): 1,100 to 1,846 s each on 16 vCPUs (AMD EPYC, Intel Xeon).", "HSE06 levels in VASP, 4 runs (100 atoms): 99 to 1,147 s each on 16 vCPUs (AMD EPYC, Intel Xeon).", "r²SCAN optical spectrum in VASP, 4 runs (100 atoms): 445 to 1,044 s each on 16 vCPUs (AMD EPYC, Intel Xeon).", "r²SCAN response to a field in VASP (100 atoms): 2,138 s on 16 vCPUs (AMD EPYC).", "r²SCAN+rVV10 force constants in VASP (100 atoms): 782 s on 16 vCPUs (AMD EPYC)."]}